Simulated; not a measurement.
{"formula": "La4RuN", "space_group": "C2/m", "property": "orbital make-up of the electronic states", "method": {"name": "r²SCAN+rVV10, with Löwdin's projections of the states", "program": "our DFT code", "known_error": "In our tests on 61 crystals, our DFT code and VASP agreed within 0.05 eV on a centre and 1 point on a share nine times in ten, but another choice of orbitals often changes a share by 10 to 60% of itself, and typically moves a centre by 0.1 eV, or by 0.3 for an early metal's d and 0.7 for a metal's p."}, "notes": ["Our DFT code projects the states on free atoms' orbitals, made orthogonal by Löwdin's method, and our own script averages over energy, so counts and shares are approximate.", "A shell's centre is the mean energy of the middle 80% of its filled states, over all its element's atoms, and its marks are the means around their 10% and 90% points. Its count includes its share of the bonds, so a formally empty shell has one too.", "What a shell has below the lowest energy that is counted, as in the 2s bands of N, O and F, is left out, so its count can be short.", "Energies are from the Fermi level, and states are counted down to −12 eV. A shell may have gaps between its marks, so its centre is a mean and needn't be a level. Weight in a distant band can pull a mark far out, and the centre too.", "Densities of states are of both spins, and are converged to about 5%, except beside narrow peaks and in dips. Those at the Fermi level are averaged over about 0.1 eV, so beside a steep edge they take in its tail.", "The rest of the states lies in shells that aren't named, such as most elements' outer s, or in no orbital, as between the atoms. Most metals' empty p shells aren't projected on, so their neighbours' counts and shares take in part of that weight.", "The d shell of La is wide enough to take in part of the neighbours' states, so its weight in the filled states and at the Fermi level can be too high.", "The f shell of La is empty in the free atom, so its count is mixed in from other states, and its weight in the filled states and at the Fermi level depends much on the projection."], "caution": "The crystal's structure or ground state is in some doubt; see the notes after the results.", "values": {"filled_shells": {"La 5d": {"electrons_per_atom": 1.9, "centre_eV": -1.86, "lower_mark_eV": -3.3, "upper_mark_eV": -0.2}, "La 4f": {"electrons_per_atom": 0.2, "centre_eV": -1.96, "lower_mark_eV": -3.3, "upper_mark_eV": -0.2}, "Ru 4d": {"electrons_per_atom": 7.3, "centre_eV": -2.33, "lower_mark_eV": -3.0, "upper_mark_eV": -1.6}, "N 2p": {"electrons_per_atom": 3.9, "centre_eV": -3.22, "lower_mark_eV": -3.6, "upper_mark_eV": -2.4}}, "states_at_the_fermi_level_per_eV_per_atom": 0.67, "mean_states_per_eV_per_atom_in_ranges_from_the_fermi_level": {"−1.5 to 0 eV": 0.59, "−0.3 to 0 eV": 0.82, "0 to 0.3 eV": 0.93, "0 to 1.5 eV": 1.17}, "shares_at_the_fermi_level_percent": {"La 5d": 68, "La 4f": 7, "Ru 4d": 6, "N 2p": 2, "the rest": 17}, "states_at_the_fermi_level_per_eV_per_atom_of_its_element": {"La 5d": 0.68, "La 4f": 0.073, "Ru 4d": 0.24, "N 2p": 0.1}}, "structure": {"cell": {"a": 13.204, "b": 4.027, "c": 6.757, "beta": 103.55}, "sites": [["La", "4i", 0.1089, 0, 0.3903], ["La", "4i", 0.3851, 0, 0.1544], ["Ru", "2a", 0, 0, 0], ["N", "2d", 0, 0.5, 0.5]], "relaxed_in": "r²SCAN+rVV10", "starting_structure": "a calculated one from the Alexandria database"}, "ground_state": {"method": "r²SCAN+rVV10", "program": "our DFT code", "energy_above_hull_meV_per_atom": 94, "magnetic_order": "ferromagnetic", "kind_of_order_is_decided_in_this_method": false}, "notes_on_the_results": {"notes": ["Within 1.5 eV of the Fermi level the density of states, per eV and atom and averaged over about 0.1 eV, is highest (1.60) at +1.35 eV. Within 1.5 eV of the Fermi level it is lowest (0.35) at −1.20 eV.", "The remaining notes are on the crystal's structure and ground state.", "The magnetic order is undecided, since the lowest states are too close to rank with confidence. DFT often gives a metal weak moments that the real one lacks, so this one's may not be real."]}, "run_times": {"this_property": ["Our DFT code, r²SCAN+rVV10 single point with density of states, 2 runs (6 atoms, 2,890-point k-mesh for the density of states, spin-polarised): 1.9 min (486 k-points) and 3.1 min (1,568 k-points) on 16 vCPUs (AMD EPYC)."]}}